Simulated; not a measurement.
{"formula": "MnPtSbO6", "space_group": "C2/c", "property": "effective masses", "method": {"name": "r²SCAN+U without spin–orbit coupling or phonons, as the bare bands' conductivity masses, averaged over each edge's carriers at 300 K", "program": "The DFT code and BoltzTraP2 26.3.1", "known_error": "Our tests don't cover masses that fail their checks, or that are from a gap under 0.1 eV."}, "notes": ["Carrier masses, by BoltzTraP2 on the DFT code's bands in r²SCAN+U without spin–orbit coupling, whose gap is 0.09 eV. They are averaged over the carriers in all of a band edge's valleys at 300 K, with one relaxation time. Below, k is in the reciprocal axes of the conventional cell. The figures in these notes are only a guide, and aren't given as values.", "These masses can depend strongly on the U, and with the same U two codes differed by a quarter in one of our tests. Real carriers in such a crystal may hop as small polarons, which are left out.", "The remaining notes are on the crystal's structure and ground state.", "In our tests on oxides, the gap in r²SCAN with a U missed measured ones by 0.5 eV on average, and was about as often too wide as too narrow.", "r²SCAN+U can choose the wrong magnetic order, or give one to a crystal that really has none.", "With a U, an order of the d orbitals can distort a crystal far more than it really does."], "caution": "Some of these results are doubtful; see the notes after them.", "structure": {"cell": {"a": 5.242, "b": 8.72, "c": 8.745, "beta": 93.46}, "sites": [["Mn", "4a", 0, 0, 0], ["Pt", "4e", 0, 0.3287, 0.25], ["Sb", "4e", 0, 0.6634, 0.25], ["O", "8f", 0.1462, 0.4972, 0.1301], ["O", "8f", 0.1621, 0.1733, 0.6288], ["O", "8f", 0.1649, 0.1652, 0.1247]], "relaxed_in": "r²SCAN+U (U = 1.7 eV on Mn)", "starting_structure": "a calculated one from the Alexandria database"}, "values": {"electron_mass_mₑ": null, "hole_mass_mₑ": null}, "ground_state": {"method": "r²SCAN+U", "program": "dft", "energy_above_hull_meV_per_atom": 86, "magnetic_order": "ferromagnetic"}, "notes_on_the_results": {"notes": ["Electrons, whose edge lies at the zone-boundary point k = (0, 1, 0): 0.65 mₑ at 16° from [101], 1.00 along b and 1.91 at 12° from [10−1], with a harmonic mean of 0.98. Their density-of-states mass, that of one band with both spins which would hold as many carriers as all their valleys do, is 0.68 mₑ. At the edge's own wavevector, the next band of its spin lies 0.78 eV higher. Among the states within 0.1 eV of the edge, that vertical distance falls to about 0.54 eV. The other spin's edge lies about 2.02 eV higher.", "Holes, whose edge lies at a point near k = (0.04, 1, 0.39): 1.49 mₑ along b, 1.85 at 4° from [101] and 3.06 at 24° from [10−1], with a harmonic mean of 1.95. Their density-of-states mass, that of one band with both spins which would hold as many carriers as all their valleys do, is 1.81 mₑ. At the edge's own wavevector, the next band of its spin lies 0.06 eV lower. Among the states within 0.1 eV of the edge, that vertical distance falls to zero. The other spin's edge lies about 0.16 eV lower.", "With a gap under 0.1 eV the masses are unsure, since a slight error in the levels could close it, or change a light mass greatly.", "The remaining notes are on the crystal's structure and ground state.", "The crystal's relaxation began in space group P-31c with 18 atoms in the primitive cell, and didn't keep that symmetry.", "Another structure of this formula, one built by analogy with a form of PtCrSbO₆, in space group Pc, lies 69 meV per atom below the crystal."]}, "run_times": {"this_property": ["r²SCAN+U single point with band energies, 5 runs (18 atoms, 500 k-points, spin-polarised): from 46 s (bands at 88 k-points) to 67 s (bands at 320 k-points) on 16 vCPUs (AMD EPYC), summing to 4.5 min.", "BoltzTraP2, band interpolation and Boltzmann transport (18 atoms, 9 bands, 597 irreducible k-points): 8 s on 4 vCPUs (Intel Xeon).", "Together these used 73 vCPU-minutes."]}}